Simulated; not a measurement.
{"formula": "SmAlGe", "space_group": "I4_1md", "property": "Seebeck coefficient against doping and temperature", "of": {"carriers": "electrons"}, "method": {"name": "Boltzmann equation at a constant relaxation time, on r²SCAN's bands with spin–orbit coupling", "program": "VASP 6.6.1 and BoltzTraP2 26.3.1", "known_error": "In our tests on six undoped semimetals at 300 K, it had the wrong sign in four, and missed the measured coefficients by 9 to 177 μV/K. In later tests with our DFT code on ScAs and WSi₂, whose bands overlap by over 1 eV, it had the right signs, and missed their small coefficients by up to 7 μV/K. Our only test on a doped crystal whose bands overlap by over 0.1 eV in r²SCAN was Cu₃SbSe₄, which is really a semiconductor, and there it missed measured coefficients by up to 340 μV/K."}, "notes": ["The bands are VASP's, with its own PAW files, since our DFT code can't give spin–orbit coupling with the PAW files that we made to hold 4f in the core. So their gap without the coupling can differ from the ground state's.", "BoltzTraP2 interpolated the bands from 731 k-points that symmetry leaves distinct, and misses further points near the edges by about 3 meV.", "Each mass is that of one parabolic band with as many electrons and the same conductivity or Seebeck coefficient. Those are of the electrons alone, and count the undoped crystal's own among them.", "The values without an axis are for grains of all orientations side by side.", "While one sign of carrier conducts, the coefficient depends on how the relaxation time changes with energy, and not on its length. The second set of values has scattering in proportion to the density of states, which in doped crystals missed measurements by more, nearly always falling short, and sometimes had the wrong sign. Among undoped semimetals it had the measured sign in CoSi, NbP, NbAs, TaAs and ScAs, but on r²SCAN's bands not in Fe₂VAl.", "Doping only moves the Fermi level in the static crystal's bands, which is crude at 10²¹ per cm³. Phonon drag and polarons are left out, and whether the crystal can be so doped or so heated isn't calculated.", "The remaining notes are on the crystal's structure and ground state.", "Sm is calculated as trivalent, with its 4f electrons held in the core, so their moment and levels are left out. Its PAW file is pslibrary's, regenerated with an added f projector that was set by agreement with VASP."], "caution": "Some of these results are doubtful; see the notes after them.", "structure": {"cell": {"a": 4.212, "c": 14.609}, "sites": [["Sm", "4a", 0, 0, 0], ["Al", "4a", 0, 0, 0.4158], ["Ge", "4a", 0, 0, 0.5815]], "relaxed_in": "r²SCAN", "starting_structure": "a calculated one from the Materials Project"}, "values": {"net_doping_per_cm3": [1e+18, 1e+19, 1e+20, 1e+21], "seebeck_coefficient_microvolt_per_K": {"300 K": [-4, -9, -47, -57], "600 K": [3, -1, -42, -92], "900 K": [3, 0, -25, -105]}, "seebeck_coefficient_with_scattering_by_density_of_states_microvolt_per_K": {"300 K": [7, 7, 10, 6], "600 K": [11, 11, 11, 1], "900 K": [14, 14, 13, 2]}, "seebeck_coefficient_by_axis_microvolt_per_K": {"a": {"300 K": [-3, -8, -46, -53], "600 K": [1, -3, -41, -86], "900 K": [1, -2, -25, -99]}, "c": {"300 K": [-8, -15, -51, -70], "600 K": [12, 7, -45, -111], "900 K": [10, 7, -24, -126]}}, "conductivity_over_relaxation_time_1e18_per_ohm_m_s": {"300 K": [25, 25, 30, 110], "600 K": [37, 37, 39, 110], "900 K": [55, 55, 56, 100]}, "conductivity_over_relaxation_time_by_axis_1e18_per_ohm_m_s": {"a": {"300 K": [30, 30, 36, 130], "600 K": [44, 44, 46, 120], "900 K": [64, 64, 65, 120]}, "c": {"300 K": [14, 14, 17, 76], "600 K": [23, 23, 24, 74], "900 K": [38, 37, 38, 74]}}, "undoped_seebeck_coefficient_microvolt_per_K": {"300 K": -3, "600 K": 4, "900 K": 3}, "undoped_seebeck_coefficient_with_scattering_by_density_of_states_microvolt_per_K": {"300 K": 7, "600 K": 11, "900 K": 14}, "undoped_seebeck_coefficient_by_axis_microvolt_per_K": {"a": {"300 K": -2, "600 K": 1, "900 K": 1}, "c": {"300 K": -7, "600 K": 13, "900 K": 10}}, "undoped_conductivity_over_relaxation_time_1e18_per_ohm_m_s": {"300 K": 25, "600 K": 37, "900 K": 55}, "undoped_conductivity_over_relaxation_time_by_axis_1e18_per_ohm_m_s": {"a": {"300 K": 30, "600 K": 44, "900 K": 64}, "c": {"300 K": 14, "600 K": 23, "900 K": 38}}, "undoped_carriers_of_each_sign_per_cm3": {"300 K": 4.5e+19, "600 K": 1e+20, "900 K": 2e+20}, "fermi_level_above_the_conduction_band_bottom_eV": {"300 K": [0.09, 0.09, 0.13, 0.3], "600 K": [0.08, 0.08, 0.11, 0.28], "900 K": [0.07, 0.08, 0.1, 0.25]}, "conductivity_mass_in_electron_masses": {"300 K": [0.1, 0.11, 0.14, 0.25], "600 K": [0.16, 0.16, 0.18, 0.27], "900 K": [0.22, 0.23, 0.23, 0.3]}, "seebeck_mass_in_electron_masses": {"300 K": [0.58, 0.6, 0.77, 1.9], "600 K": [0.94, 0.95, 1.0, 1.7], "900 K": [1.3, 1.3, 1.3, 1.7]}, "highest_power_factor_over_relaxation_time_1e10_W_per_m_K2_s": {"300 K": 36, "600 K": 89, "900 K": 110}, "doping_at_that_power_factor_per_cm3": {"300 K": 1e+21, "600 K": 1e+21, "900 K": 1e+21}, "seebeck_coefficient_at_that_power_factor_microvolt_per_K": {"300 K": -57, "600 K": -92, "900 K": -105}, "overlap_of_these_bands_eV": 0.22}, "ground_state": {"method": "r²SCAN", "program": "our DFT code", "energy_above_hull_meV_per_atom": 0, "magnetic_order_without_4f_moments": "none"}, "notes_on_the_results": {"notes": ["The undoped crystal's own electrons and holes change the coefficient by 10 μV/K or more up to 10²⁰ per cm³ at 300 K, up to 10²⁰ at 600 K and up to 10²¹ at 900 K, and the second set's often at heavier doping and lower temperature too. Those values, of which some even have their sign reversed, hang on the overlap, and on giving electrons and holes the same relaxation time. r²SCAN can close a real gap. In our DFT code and without spin–orbit coupling, HSE06 gives these bands no gap.", "The bands have an overlap of 0.22 eV, against an overlap of 0.25 eV without spin–orbit coupling. A narrow gap or an overlap can change much with the method, and these results with it. The 4f electrons of Sm are held in the core. That leaves out their moments, which would scatter the carriers, and their levels, which may lie in the gap and trap them.", "Within 0.3 eV of their bottom, the conduction bands have minima at a point near k = (0.36, 0, 0.66) (8 valleys, in one spin–orbit branch), at a point near k = (0.4, 0, 0.69) (8 valleys, in one spin–orbit branch, 0.03 eV higher), at a point near k = (0.2, 0.2, 0) (4 valleys, in one spin–orbit branch, 0.11 eV higher), at a point near k = (0.5, 0.09, 0.49) (8 valleys, in one spin–orbit branch, 0.25 eV higher) and further off at other points. Here k is in the reciprocal axes of the conventional cell. Valleys with a barrier of under 15 meV between them count as one. Where the coupling parts the spins, a valley that is named for a point may lie beside it.", "If the real crystal has a gap, even HSE06 may leave it too narrow or closed, since the structure was relaxed without one, which can move the bonds that set it.", "The undoped values hang on the overlap, and the coefficient above all on the assumption that electrons and holes have the same relaxation time. At 300 K the two sets disagree even in its sign, so the bands alone don't settle it.", "The highest power factor is sought among the dopings of 10¹⁷ to 10²¹ per cm³ that give the coefficient the carriers' own sign, and leave the Fermi level within 0.5 eV of the overlap. At 300, 600 and 900 K it is still rising at one of those limits. At 300 and 600 K its coefficient is under 100 μV/K in size, so the carriers' own conduction of heat would leave a poor thermoelectric.", "The remaining notes are on the crystal's structure and ground state.", "Learned potentials relaxed some other structures of this formula and put them higher, and DFT didn't calculate them, so one may still be lower."]}, "run_times": {"this_property": ["VASP, r²SCAN single point, 3 runs (6 atoms): from 21 s (36 k-points, light settings) to 1.9 min (400 k-points) on 4 vCPUs (AMD EPYC), summing to 3.6 min.", "VASP, r²SCAN single point with band energies (6 atoms, 400 k-points, bands at 476 k-points): 5.3 min on 16 vCPUs (AMD EPYC).", "VASP, r²SCAN+SOC single point with band energies, 4 runs (6 atoms, 400 k-points): from 13 min (bands at 48 k-points) to 26 min (bands at 194 k-points) on 16 vCPUs, summing to 89 min.", "BoltzTraP2, band interpolation and Boltzmann transport (6 atoms, 12 bands, 731 irreducible k-points): 39 s on 4 vCPUs (AMD EPYC).", "BoltzTraP2, band interpolation and search for valleys (6 atoms, 12 bands, 731 irreducible k-points): 35 s on 4 vCPUs (AMD EPYC).", "Together these used 25 vCPU-hours."]}}